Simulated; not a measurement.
{"title": "On AgCl(100), one Ag atom takes 1 CH₃ in exchange for the surface's halide", "sort": "ligand exchange", "process": "A model of a step in thermal atomic layer etching. Materials and reagents are varied systematically, so this pair needn't be a known or workable etch.", "surface": "AgCl(100). The reacting atom is one of the top Ag atoms, chosen for its low coordination. It starts with 4 Cl as neighbours, of which no Cl is terminal.", "notation": "Each energy is that of its equation's right side less the left, so it's negative where energy is released. What isn't in square brackets is a gas.", "series": [{"series": "On chlorides, heavier halides and chlorinated surfaces, a metal atom takes 1 CH₃ in exchange for the surface's halide", "what_changes": "the surface", "here": "AgCl(100)"}, {"series": "On AgCl(100), one Ag atom takes 1 of an anionic ligand in exchange for the surface's halide", "what_changes": "the ligand", "here": "CH₃"}, {"series": "On chlorides, heavier halides and chlorinated surfaces, a metal atom takes as many CH₃ as its valence", "what_changes": "the surface", "here": "AgCl(100)"}], "method": {"slab": "The slab was cut from the crystal, at r²SCAN+rVV10's lattice, as a stoichiometric and nonpolar one whose ending the learned potential PET-MAD chose. Both its sides were relaxed in r²SCAN+rVV10 before its lowest atoms were held. As it relaxed, its top layer sheared, which made the Ag–Cl bonds there very uneven. For this record DFT relaxed all but the 24 held atoms of the slab's 96 (Ag₄₈Cl₄₈), in a periodic cell of 14.02 by 14.02 Å at 67° (1.81 nm²) that is 27.5 Å high.", "dft": "Plane-wave PAW DFT in our DFT code, with a cutoff of 570 eV (around which the plane waves fade out), the Γ point alone, Gaussian smearing of 0.02 eV and a dipole correction. Each gas is one molecule in a box, at the same cutoff. Structures were converged on r²SCAN+rVV10's own forces, to 0.03 eV/Å unless a doubt says otherwise, by our optimiser, in which a learned potential only chooses the next point. Each energy is then a single point with a search for lower electronic states, magnetic ones included. The values in HSE06-D3(BJ), rev-vdW-DF2, RPBE and ωB97M-V are such single points on r²SCAN+rVV10's structures, and not those methods' own minima or saddles. RPBE has no dispersion term, so can put a state that dispersion binds, as it does a large adsorbed molecule, far too high. VASP 6.6.1 repeated r²SCAN+rVV10's single points, with its own PAW datasets and a cutoff of 600 eV.", "search": "Each changed surface was searched with the potential PET-MAD-S 1.6, learned from r²SCAN without spin, with D3(BJ) added, in 144 to 528 relaxations from random starts, short hot dynamics, ligands placed anew and hops of anions. Only forms in which every ligand is whole and bonded to the reacting atom, and no other metal atom has moved by over 1.6 Å, were counted. Those counts include a deeper search, from new starts and with more moves of anions, for the surface without its Ag atom and 1 Cl. The vacancy was also searched without the limit on moves, which gained 0.1 eV at most. Molecules' shapes and spins were searched with the learned potential OrbMol-v2. DFT relaxed the lowest one or few of each, and its own lowest is given. A lower form may exist.", "crystal": "The bulk crystal is AgCl in the space group Fm-3m, relaxed in r²SCAN+rVV10, with a 7×7×7 mesh of k-points."}, "known_errors": ["This sort missed our check against the temperatures at which chlorosilanes and TiCl₄ begin to etch fluoride powders, which tests only an order. Over 17 cases, the energy of an atom's whole removal from one flat face in r²SCAN+rVV10 put 28 of 38 like pairs (74%) in the measured order, where the mark was 75% and chance gives 50%. Those cases rest on seven slabs, and no other ligand or sort of surface was tested.", "A search with twice the effort and another seed led DFT to a form of one of the changed surfaces over 0.1 eV lower in 11 of 46 repeated cases (by up to 1.33 eV). Those repeats were made without any deeper search. On halides, slabs with 1.5 to 2.1 times the atoms changed 12 cases' energies by 0.076 eV on average (2.1% of their mean size), and by at most 0.22. VASP, on the same structures and where it found the same total moments, changed 26 cases' energies by 0.035 eV on average (1.3% of their mean size), and by at most 0.18. A finer k-mesh changed 24 cases' energies by 0.007 eV on average (0.2% of their mean size), and by at most 0.08.", "With two or more ligands on the atom, one search alone can miss a far lower form. ", "Molecules and crystals passed our check of the changes between like cases, against measured or tabulated enthalpies, which include the vibrations that these energies lack. r²SCAN+rVV10's mean errors, with their shares of the enthalpies' mean size, were 0.17 eV (5%) for 19 sublimations of halides, 0.10 eV (9%) for 13 gaseous dimers and adducts, 0.31 eV (33%) for 9 gas reactions that each exchange two to four F for Cl (half of it from InF₃ alone) and 0.33 eV (35%) for 4 reactions that form gaseous acetylacetonates. In the first two groups its values mostly lie above the enthalpies. On r²SCAN+rVV10's structures the four shares were 4, 8, 50 and 52% in HSE06-D3(BJ); 11, 10, 39 and 46% in rev-vdW-DF2; 43, 42, 41 and 53% in RPBE; 4, 5, 35 and 24% in ωB97M-V.", "Energies are electronic ones, extrapolated to no smearing, with no zero-point, thermal or entropy terms and no spin–orbit coupling. They hold for this slab and coverage, and the slab's size wasn't varied for this case.", "These are differences between minima. No barrier was calculated, nor any decomposition of the ligands, and each gas is the one written molecule, though some would condense or form larger ones."], "doubts": ["Some of these results are doubtful; see the notes after them."], "values": [{"quantity": "energy to take up the last ligand from its acid", "definition": "[the starting surface] + CH₄ → [the surface with 1 CH₃ on its Ag atom and 1 Cl fewer] + HCl", "eV": {"r²SCAN+rVV10": 2.01, "HSE06-D3(BJ)": 2.14, "rev-vdW-DF2": 1.65, "RPBE": 1.57, "ωB97M-V": 2.67, "r²SCAN+rVV10 in VASP": 2.0}, "agreement": "The 4 methods with dispersion agree on the sign, and span 1.02 eV, or 51% of r²SCAN+rVV10's value. RPBE, without dispersion, has the same sign as r²SCAN+rVV10."}, {"quantity": "energy for the atom to leave with its ligands", "definition": "[the surface with 1 CH₃ on its Ag atom and 1 Cl fewer] → [the surface without its Ag atom and 1 Cl] + Ag(CH₃)", "eV": {"r²SCAN+rVV10": 2.54, "HSE06-D3(BJ)": 2.29, "rev-vdW-DF2": 2.01, "RPBE": 0.76, "ωB97M-V": 2.12, "r²SCAN+rVV10 in VASP": 2.53}, "agreement": "The 4 methods with dispersion agree on the sign, and span 0.53 eV, or 21% of r²SCAN+rVV10's value. RPBE, without dispersion, has the same sign as r²SCAN+rVV10."}, {"quantity": "energy for the atom to leave as its plain halide", "definition": "[the starting surface] → [the surface without its Ag atom and 1 Cl] + AgCl", "eV": {"r²SCAN+rVV10": 3.09, "HSE06-D3(BJ)": 2.92, "rev-vdW-DF2": 2.4, "RPBE": 0.99, "ωB97M-V": 3.15, "r²SCAN+rVV10 in VASP": 3.08}, "agreement": "The 4 methods with dispersion agree on the sign, and span 0.75 eV, or 24% of r²SCAN+rVV10's value. RPBE, without dispersion, has the same sign as r²SCAN+rVV10."}, {"quantity": "energy of the whole removal from this site", "definition": "[the starting surface] + CH₄ → [the surface without its Ag atom and 1 Cl] + Ag(CH₃) + HCl", "eV": {"r²SCAN+rVV10": 4.55, "HSE06-D3(BJ)": 4.43, "rev-vdW-DF2": 3.66, "RPBE": 2.33, "ωB97M-V": 4.79, "r²SCAN+rVV10 in VASP": 4.53}, "agreement": "The 4 methods with dispersion agree on the sign, and span 1.13 eV, or 25% of r²SCAN+rVV10's value. RPBE, without dispersion, has the same sign as r²SCAN+rVV10."}, {"quantity": "energy of the whole removal from the bulk crystal", "definition": "[one Ag atom's share of the bulk crystal] + CH₄ → Ag(CH₃) + HCl", "eV": {"r²SCAN+rVV10": 3.99, "HSE06-D3(BJ)": 3.95, "rev-vdW-DF2": 3.33, "RPBE": 2.39, "ωB97M-V": 4.01}, "agreement": "The 4 methods with dispersion agree on the sign, and span 0.68 eV, or 17% of r²SCAN+rVV10's value. RPBE, without dispersion, has the same sign as r²SCAN+rVV10."}], "states": {"about": "All of these are r²SCAN+rVV10's, unless a key names another method. An atom's number is its place in the cell, and a bonded neighbour is any atom within about 1.3 times the sum of the covalent radii. A slab's gap and edges are those of the whole thin slab at its k-points, surface states and underside included, so they aren't the material's own. Where a molecule has no bound empty level, its LUMO is a state of its box. The dipole is the whole cell's, and is positive where its positive end is on top. Numbers differ from state to state. Positions are those of the reacting atom, its ligands and their bonded neighbours, or of the atoms around a vacancy, with the vacuum along +z.", "each": [{"state": "the starting surface", "formula": "Ag₄₈Cl₄₈", "bonded_neighbours_Å": {"Ag46": "Cl79 2.55, Cl84 2.58, Cl71 2.71, Cl83 2.85"}, "bonds_that_tie_it_to_the_surface_Å": {"Ag46": [2.55, 2.58, 2.71, 2.85]}, "bader_charges_e": {"Ag46": 0.59}, "gap_eV": {"r²SCAN+rVV10": 1.77, "HSE06-D3(BJ)": 2.72}, "band_edges_from_the_vacuum_eV": {"r²SCAN+rVV10": {"highest_filled": -6.19, "lowest_empty": -4.42}, "HSE06-D3(BJ)": {"highest_filled": -6.84, "lowest_empty": -4.13}}, "dipole_e_Å": -0.01, "positions_Å": "Ag46 6.80 3.59 14.07; Cl71 6.50 4.35 11.48; Cl79 9.25 3.05 14.49; Cl83 6.01 0.88 14.49; Cl84 4.42 4.50 14.48"}, {"state": "the surface with 1 CH₃ on its Ag atom and 1 Cl fewer", "formula": "Ag₄₈CH₃Cl₄₇", "other_starts_relaxed_by_dft_lie_higher_by_eV": [0.02, 0.03, 0.03], "bonded_neighbours_Å": {"Ag46": "C96 2.46, Cl83 2.62, Cl71 2.82, Ag38 3.03"}, "bonds_that_tie_it_to_the_surface_Å": {"Ag46": [2.62, 2.82]}, "ligands'_bonds_to_metal_atoms_Å": ["CH₃: C96–Ag45 2.27, C96–Ag46 2.46"], "rise_from_its_starting_place_Å": -0.1, "bader_charges_e": {"Ag46": 0.49, "C96": -0.29, "sum over the ligands": -0.16}, "gap_eV": {"r²SCAN+rVV10": 1.8, "HSE06-D3(BJ)": 2.73}, "band_edges_from_the_vacuum_eV": {"r²SCAN+rVV10": {"highest_filled": -6.22, "lowest_empty": -4.43}, "HSE06-D3(BJ)": {"highest_filled": -6.9, "lowest_empty": -4.16}}, "dipole_e_Å": -0.04, "positions_Å": "Ag38 2.52 5.21 14.13; Ag45 4.79 6.65 13.82; Ag46 5.28 3.96 13.97; Cl71 6.49 4.30 11.44; Cl83 5.06 1.41 14.51; C96 4.59 5.50 15.76; H97 4.24 6.45 16.16; H98 3.98 4.71 16.19; H99 5.63 5.35 16.06"}, {"state": "CH₄", "formula": "CH₄", "bonded_neighbours_Å": {"H1": "C2 1.09"}, "bader_charges_e": {"H1": -0.01, "C2": 0.02}}, {"state": "HCl", "formula": "HCl", "bonded_neighbours_Å": {"H1": "Cl2 1.28"}, "bader_charges_e": {"H1": 0.29, "Cl2": -0.29}}, {"state": "the surface without its Ag atom and 1 Cl", "formula": "Ag₄₇Cl₄₇", "other_starts_relaxed_by_dft_lie_higher_by_eV": [0.01, 0.16], "bonded_neighbours_Å": {"Cl69": "Ag24 2.60, Ag30 2.71, Ag34 2.71, Ag33 2.76, Ag32 2.86", "Cl82": "Ag39 2.48, Ag46 2.49, Ag34 2.65", "Ag34": "Cl82 2.65, Cl69 2.71, Cl58 2.76, Cl66 2.82, Cl67 2.84, Cl52 2.86", "Cl81": "Ag45 2.51, Ag33 2.61, Ag38 2.66", "Ag24": "Cl69 2.60, Cl77 2.65, Cl54 2.75, Cl60 2.76, Cl58 2.77", "Ag41": "Cl79 2.47, Cl74 2.50, Cl54 2.70", "Ag33": "Cl81 2.61, Cl68 2.69, Cl69 2.76, Cl66 2.79, Cl62 2.82", "Ag46": "Cl82 2.49, Cl72 2.54, Cl66 2.76"}, "gap_eV": {"r²SCAN+rVV10": 1.71, "HSE06-D3(BJ)": 2.66}, "dipole_e_Å": -0.06, "positions_Å": "Ag24 9.19 3.85 11.72; Ag33 3.93 4.81 11.72; Ag34 5.93 1.69 11.89; Ag41 9.21 6.26 14.03; Ag46 3.26 1.93 14.31; Cl69 6.64 4.30 11.65; Cl81 3.79 4.83 14.33; Cl82 5.59 1.06 14.45"}, {"state": "Ag(CH₃)", "formula": "AgCH₃", "bonded_neighbours_Å": {"Ag1": "C2 2.08"}, "bader_charges_e": {"Ag1": 0.17, "C2": -0.18}, "homo_lumo_gap_eV": {"r²SCAN+rVV10": 3.08, "HSE06-D3(BJ)": 3.65}, "positions_Å": "Ag1 7.13 6.70 7.12; C2 7.86 8.51 7.82; H3 7.84 8.49 8.90; H4 8.87 8.63 7.44; H5 7.21 9.30 7.44"}, {"state": "AgCl", "formula": "AgCl", "bonded_neighbours_Å": {"Ag1": "Cl2 2.28"}, "bader_charges_e": {"Ag1": 0.55, "Cl2": -0.55}}]}, "notes_on_the_results": {"doubts": ["As it relaxed in r²SCAN+rVV10, the slab sheared. Every Ag now has another at about 3.1 Å, against 3.9 in the crystal, so this may not be the real face.", "In the surface with 1 CH₃ on its Ag atom and 1 Cl fewer, 3 atoms that lay over 6 Å from the site have moved by over 0.9 Å, so its energy includes a wider rearrangement, and may depend on the cell."]}, "run_times": ["r²SCAN+rVV10 relaxation in our DFT code, with the learned potential PET-MAD choosing the steps, 11 runs (94 to 99 atoms): 35 to 151 s each on 16 vCPUs (AMD EPYC).", "r²SCAN+rVV10 single point in our DFT code, with a search for lower electronic states, 11 runs (94 to 99 atoms): 94 to 143 s each on 16 vCPUs (AMD EPYC).", "search for low forms with the learned potential PET-MAD and D3(BJ), 5 runs (94 to 99 atoms): 559 to 2,705 s each on 16 vCPUs (AMD EPYC, Intel Xeon).", "search for low forms with the learned potential PET-MAD and D3(BJ) (96 atoms): 1,474 s on 32 vCPUs (AMD EPYC).", "rev-vdW-DF2 single point in our DFT code, with a search for lower electronic states, 4 runs (94 to 99 atoms): 47 to 61 s each on 16 vCPUs (AMD EPYC).", "RPBE single point in our DFT code, with a search for lower electronic states, 4 runs (94 to 99 atoms): 36 to 52 s each on 16 vCPUs (AMD EPYC).", "HSE06-D3(BJ) single point in our DFT code, with a search for lower electronic states, 3 runs (94 to 96 atoms): 20 to 24 s each on one H200.", "ωB97M-V single point in our DFT code, with a search for lower electronic states, 3 runs (94 to 96 atoms): 50 to 63 s each on one H200.", "HSE06-D3(BJ) single point in our DFT code, with a search for lower electronic states (99 atoms): 27 s on one H100.", "ωB97M-V single point in our DFT code, with a search for lower electronic states (99 atoms): 73 s on one H100.", "search for a molecule's low forms with the learned potential OrbMol-v2, 4 runs (2 to 5 atoms): 9 to 25 s each on 8 vCPUs (AMD EPYC).", "r²SCAN+rVV10 relaxation of a molecule in our DFT code, with the learned potential OrbMol-v2 choosing the steps, 4 runs (2 to 5 atoms): 12 to 15 s each on 16 vCPUs (AMD EPYC).", "r²SCAN+rVV10 single point of a molecule in our DFT code, with a search for lower electronic states, 4 runs (2 to 5 atoms): 34 to 45 s each on 8 vCPUs (AMD EPYC).", "rev-vdW-DF2 single point of a molecule in our DFT code, with a search for lower electronic states, 4 runs (2 to 5 atoms): 21 to 30 s each on 8 vCPUs (AMD EPYC).", "RPBE single point of a molecule in our DFT code, with a search for lower electronic states, 4 runs (2 to 5 atoms): 9 to 13 s each on 8 vCPUs (AMD EPYC).", "HSE06-D3(BJ) single point of a molecule in our DFT code, with a search for lower electronic states, 4 runs (2 to 5 atoms): 17 to 31 s each on 8 vCPUs (AMD EPYC).", "ωB97M-V single point of a molecule in our DFT code, with a search for lower electronic states, 3 runs (2 to 5 atoms): 60 to 72 s each on 8 vCPUs (AMD EPYC).", "a run of our DFT code that needed more memory (5 atoms): 50 s on 8 vCPUs (AMD EPYC).", "ωB97M-V single point of a molecule in our DFT code, with a search for lower electronic states (5 atoms): 20 s on one H200.", "r²SCAN+rVV10 single point of the bulk crystal in our DFT code, with a search for lower electronic states (2 atoms): 4 s on 16 vCPUs (AMD EPYC).", "rev-vdW-DF2 single point of the bulk crystal in our DFT code, with a search for lower electronic states (2 atoms): 7 s on 16 vCPUs (AMD EPYC).", "RPBE single point of the bulk crystal in our DFT code, with a search for lower electronic states (2 atoms): 3 s on 16 vCPUs (AMD EPYC).", "HSE06-D3(BJ) single point of the bulk crystal in our DFT code, with a search for lower electronic states (2 atoms): 17 s on one H200.", "ωB97M-V single point of the bulk crystal in our DFT code, with a search for lower electronic states (2 atoms): 15 s on one H200."]}